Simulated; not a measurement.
{"formula": "BaCrAsO6", "space_group": "P312", "property": "altermagnetism and spin splitting", "method": {"name": "r²SCAN+U (U = 1 eV on Cr)", "program": "dft", "known_error": "Its classing of a given order agreed with a second analysis for all 137 antiferromagnets in our tests, so it is as sure as the calculated order and structure."}, "notes": ["These values belong to the calculated collinear order, which may well not be the real one, and another order would have others.", "The remaining notes are on the crystal's structure and ground state.", "In our tests on oxides, the gap in r²SCAN with a U missed measured ones by 0.5 eV on average, and was about as often too wide as too narrow.", "r²SCAN+U can choose the wrong magnetic order, or give one to a crystal that really has none."], "values": {"is_altermagnet": false, "largest_spin_moment_within_a_sphere_μB": 1.01}, "structure": {"cell": {"a": 4.968, "c": 5.719}, "sites": [["Ba", "1a", 0, 0, 0], ["Cr", "1d", "1/3", "2/3", 0.5], ["As", "1f", "2/3", "1/3", 0.5], ["O", "6l", 0.407, 0.0038, 0.6858]], "relaxed_in": "r²SCAN+U (U = 1 eV on Cr)", "starting_structure": "a calculated one from the Alexandria database"}, "ground_state": {"method": "r²SCAN+U", "program": "dft", "energy_above_hull_meV_per_atom": 120, "magnetic_order": "antiferromagnetic"}, "notes_on_the_results": {"notes": ["In the calculated order, spins are opposed in 2/3 of the Cr–Cr pairs at 4.97 Å and in all at 5.72 Å. The real crystal's pattern can be another.", "It isn't an altermagnet, since a translation takes one spin's atoms to the other's, which makes the two spins' bands the same at every k-point. None of the orders that were searched is one."]}}